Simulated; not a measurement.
{"formula": "MnTe2", "space_group": "Pa-3", "property": "relaxed structure and ground state", "method": {"name": "PBE+D3", "program": "dft", "in_general": "The crystal is relaxed with density functional theory in a plane-wave PAW code, using PBE+D3, with spin. That is PBE, a GGA functional, with the D3(BJ) correction for dispersion forces. DFT starts from a learned potential's guess (PET-MAD or PET-OMat) where that lies near the starting structure, and from the starting structure too where the guess goes far. A few collinear magnetic orders are tried wherever a moment survives, and the relaxation keeps the starting symmetry unless such an order lowers it. All this is at 0 K, for perfectly ordered crystals, without zero-point energy, spin–orbit coupling or a Hubbard U.", "caveats": ["The ground state's runs didn't search the filling of the open d or f shell, so a state of lower energy, perhaps with a gap, may have been missed."]}, "caution": "Some of these results are doubtful; see the notes after them.", "structure": {"cell": {"a": 6.444}, "sites": [["Mn", "4a", 0, 0, 0], ["Te", "8c", 0.3657, 0.3657, 0.3657]], "relaxed_in": "PBE+D3", "starting_structure": "a measured one from the Crystallography Open Database", "before_relaxation": {"space_group": "Pa-3", "cell": {"a": 6.943}, "sites": [["Mn", "4a", 0, 0, 0], ["Te", "8c", 0.386, 0.386, 0.386]]}}, "values": {"volume_Å3_per_atom": 22.3, "density_g_per_cm3": 7.7, "formation_energy_eV_per_atom": -0.254, "band_gap_eV": 0.0, "magnetic_order": "antiferromagnetic", "net_spin_moment_μB_per_formula_unit": 0.0, "largest_atomic_spin_moment_μB": 2.57}, "measured": ["Measured at an unlisted temperature: a = 6.943 Å (Elliott, Journal of the American Chemical Society, 1937; COD 1011352). Cells that old were often given in kX units, and so may be 0.2% too short. The relaxed volume is 20.1% smaller. In the measured cell, the relaxed fractional coordinates put every atom within 0.25 Å of its measured place. One Te atom's nearest Te in the measured crystal lies at 2.74 Å, and in the relaxed one those two lie 3.00 Å apart. Either the calculation or the measurement may be at fault, since published coordinates are often much less sure than the cell."], "notes_on_the_results": {"notes": ["Relaxed MnTe₂: space group Pa-3, 12 atoms in the primitive cell, 22.30 Å³ per atom, 7.70 g/cm³", "Neighbours: Mn has 6 Te at 2.66 Å [MnTe₆ octahedron, angles 84 to 96°]. Te has 3 Mn at 2.66 Å and 1 Te at 3.00 Å.", "DFT ends in this structure both from the starting structure and from a learned potential's guess.", "Formation energy: −0.254 eV per atom, from antiferromagnetic γ-Mn (space group I4/mmm, not its usual form) and trigonal Te (space group P3_121).", "D3's coefficients for Mn aren't steady in this crystal. As its lengths go from 85% to 102%, their change moves D3's energy by 149 meV per atom, by the program s-dftd3. In our tests of HSE06+D3, crystals in which it moved by over 8 meV per atom typically came out 2% larger in volume than in r²SCAN+rVV10, and others 3% smaller. So this cell and its energy may be false.", "Magnetism: antiferromagnetic, with no net moment. Spins are opposed in 2/3 of the Mn–Mn pairs at 4.56 Å and in 1/3 at 6.44 Å. The moments within atomic spheres, whose radii are about 0.4 of each atom's shortest bond and so grow with it, are Mn ±2.57 μB.", "This is the lowest state found from 12 collinear starts. On the structure relaxed from parallel spins, rougher runs with fewer k-points give the states these energies in meV per Mn, by the share of Mn–Mn pairs that are opposed: this order (2/3 at 4.62 Å and 1/3 at 6.53 Å), −64; 2/3 at 4.62 Å and none at 6.53 Å, −51; half at 4.62 Å and none at 6.53 Å, −46; half at 4.62 Å and all at 6.53 Å, −12.5; parallel (3.2 μB on Mn), 0. With each relaxed and with the full k-points, this state lies 86 meV per Mn below parallel spins. The list leaves out further states, from −12.0 up.", "This order strains the crystal by up to 0.3% and shifts atoms by up to 0.02 Å, which is averaged out in the structure above.", "Band gap (PBE+D3): none, so it is a metal. The density of states at the Fermi level, averaged over about 0.1 eV, is 0.71 per eV per atom."], "on_the_method": {"caveats": ["D3's coefficients for Mn aren't steady in this crystal. As its lengths go from 85% to 102%, their change moves D3's energy by 149 meV per atom, by the program s-dftd3. In our tests of HSE06+D3, crystals in which it moved by over 8 meV per atom typically came out 2% larger in volume than in r²SCAN+rVV10, and others 3% smaller. So this cell and its energy may be false.", "D3's coefficients change steeply with this crystal's size, which may have given it a false cell, energy, modulus or magnetic order."]}}, "run_times": {"this_calculation": ["PBE+D3 single point, 8 runs (12 atoms, spin-polarised): from 7 s (128 k-points, light settings) to 41 s (432 k-points) on 4 vCPUs (AMD EPYC), summing to 2.6 min.", "PBE+D3 single point, 12 runs (spin-polarised): from 5 s (12 atoms, 5×5×5 k-mesh, light settings) to 37 s (24 atoms, 216 k-points) on 16 vCPUs, summing to 3.0 min.", "PBE+D3 relaxation, 6 runs (spin-polarised): from 13 s (12 atoms, 128 k-points, 5 steps) to 44 s (24 atoms, 64 k-points, 7 steps) on 16 vCPUs (AMD EPYC), summing to 2.1 min.", "PBE+D3 relaxation, 2 runs (12 atoms, 54 k-points, spin-polarised): 25 s (2 steps) and 37 s (5 steps) on 4 vCPUs (AMD EPYC).", "PBE+D3 single point with band energies (24 atoms, 216 k-points, bands at 102 k-points, spin-polarised): 3.5 min on 16 vCPUs (AMD EPYC).", "s-dftd3, D3 dispersion energies at several volumes (12 atoms): 1 s on 4 vCPUs (AMD EPYC).", "Together these used 2.6 vCPU-hours."]}}